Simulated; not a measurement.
{"formula": "La4FeGa3O12", "space_group": "P-1", "property": "refractive index and optical absorption", "method": {"name": "r²SCAN+U by independent particles, moved to HSE06's gap, without excitons, local fields, phonons or spin–orbit coupling", "program": "dft", "known_error": "We have no test on magnets, and in our tests on 54 other crystals with direct gaps over 1.2 eV, it missed the refractive index measured below the gap by 3% on average."}, "notes": ["In a magnet one shift for all transitions is crude, and those within an ion's own shell, which colour many such crystals, are missing. r²SCAN+U misplaces the f levels of La, so the transitions from or to them are unreliable.", "The onsets share the error of HSE06's gap. In our tests on 44 magnetic insulators of 3d metals, HSE06 missed the measured gap, mostly an edge of absorption, by 0.7 eV on average, and was usually too wide.", "The remaining notes are on the crystal's structure and ground state.", "In our tests on oxides, the gap in r²SCAN with a U missed measured ones by 0.5 eV on average, and was about as often too wide as too narrow.", "r²SCAN+U can choose the wrong magnetic order, or give one to a crystal that really has none."], "structure": {"cell": {"a": 5.534, "b": 5.525, "c": 7.81, "alpha": 90.03, "beta": 89.97, "gamma": 89.99}, "sites": [["La", "2i", 0.0063, 0.476, 0.2511], ["La", "2i", 0.4947, 0.9754, 0.2509], ["Fe", "1a", 0, 0, 0], ["Ga", "1b", 0, 0, 0.5], ["Ga", "1e", 0.5, 0.5, 0], ["Ga", "1h", 0.5, 0.5, 0.5], ["O", "2i", 0.0706, 0.9893, 0.747], ["O", "2i", 0.223, 0.7174, 0.038], ["O", "2i", 0.2258, 0.7247, 0.4613], ["O", "2i", 0.2749, 0.225, 0.4615], ["O", "2i", 0.2826, 0.2217, 0.0378], ["O", "2i", 0.4276, 0.4893, 0.749]], "relaxed_in": "r²SCAN+U (U = 2.5 eV on Fe)", "starting_structure": "a calculated one from the Materials Project"}, "values": {"refractive_index_at_long_wavelengths": 2.1, "electronic_permittivity": 4.4, "refractive_index_at_589_nm": 2.14, "refractive_index_at_589_nm_by_polarisation": {"at 12° from c": 2.13, "at 11° from b": 2.14, "along a": 2.16}, "birefringence_at_long_wavelengths": 0.031, "birefringence_at_589_nm": 0.033, "abbe_number": 34, "onset_of_direct_absorption_at_1_per_μm_eV": 4.03, "onset_above_band_gap_eV": 0.24, "onset_of_direct_absorption_at_10_per_μm_eV": 4.64, "direct_absorption_at_589_nm_per_μm": 0, "efficiency_of_an_ideal_solar_cell_0.5_μm_thick_by_direct_absorption_percent": 0.0}, "ground_state": {"method": "r²SCAN+U", "program": "dft", "energy_above_hull_meV_per_atom": 6, "magnetic_order": "antiferromagnetic"}, "notes_on_the_results": {"notes": ["Every transition is moved up by 1.06 eV, which makes the least direct gap 3.87 eV, as in HSE06. The band gap in HSE06 is 3.79 eV, and without phonons nothing is absorbed between the two. The calculated cell, of 40 atoms, is nearly 4 copies of a smaller one, whose bands it folds together, so the least direct gap here may be an indirect gap of that smaller cell.", "The transition across r²SCAN+U's least direct gap is weak: its Kane energy 2|p|²/m is 0.01 eV, as a mean over polarisations. The first transition at that point whose mean Kane energy is 1 eV or more lies 2.88 eV higher.", "Some polarisation reaches 1 per μm at 3.99 eV, and at 4.47 eV all of them do, a spread of 0.48 eV. The first polarisation lies at 37° from b and the last at 31° from c, 87° apart. In between, the strongest absorption falls back to 0.05 per μm, at 4.33 eV.", "Up to 11 eV, the mean ε₂, smoothed by 0.1 eV, has peaks of 1.3 at 5.1 eV and 6.6 at 9.1 eV."]}, "run_times": {"this_property": ["HSE06 single point (40 atoms, 16 k-points, spin-polarised): 41 s on 32 vCPUs (AMD EPYC).", "r²SCAN+U single point with independent-particle optics (40 atoms, 90 k-points, 385 bands, k·p interpolation between the k-points, spin-polarised): 7.6 min on 16 vCPUs (Intel Xeon).", "r²SCAN+U single point with independent-particle optics (40 atoms, 90 k-points, 1 k-point for the optics, 166 empty bands, spin-polarised): 1.7 min on 16 vCPUs (AMD EPYC).", "Together these used 2.8 vCPU-hours."]}}